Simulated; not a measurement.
{"formula": "Sc8Ni2Ru", "space_group": "C2/m", "property": "Mössbauer parameters", "of": {"nucleus": "99Ru"}, "method": {"name": "r²SCAN", "program": "dft", "known_error": "In our tests its isomer shifts missed 11 measured ones by 0.06 mm/s on average, of a range of 1.9."}, "notes": ["The parameters are for atoms at rest. Velocities are for the γ ray of 89.4 keV. The coupling is eQVzz, for the excited level's tabulated quadrupole moment Q of +231 mb (Stone, IAEA, INDC(NDS)-0833, 2021).", "The isomer shift is against Ru metal, from the density at the nucleus by a straight line that is fitted to the measured shifts of 11 sites. Four of those are complex ions, which we calculated in salts of our own choice. We haven't compared this nucleus's calculated couplings with measured ones."], "values": {"sites": {"Ru": {"isomer_shift_mm_per_s": 0.2, "quadrupole_coupling_mm_per_s": 0.37, "Vzz_1e21_V_per_m2": 4.83, "asymmetry": 0.27, "Vzz_axis": "at 47° to its shortest bond (to Sc)"}}}, "structure": {"cell": {"a": 15.667, "b": 4.671, "c": 6.234, "beta": 108.64}, "sites": [["Sc", "4i", 0.0971, 0, 0.4515], ["Sc", "4i", 0.1709, 0, 0.9728], ["Sc", "4i", 0.3046, 0, 0.6917], ["Sc", "4i", 0.4667, 0, 0.2067], ["Ni", "4i", 0.3171, 0, 0.3047], ["Ru", "2a", 0, 0, 0]], "relaxed_in": "r²SCAN", "starting_structure": "a calculated one from the Alexandria database"}, "ground_state": {"method": "r²SCAN", "program": "dft", "energy_above_hull_meV_per_atom": 0, "magnetic_order": "none"}, "notes_on_the_results": {"notes": ["By Löwdin's projections, Ru's d orbitals hold 7.63 electrons, and dxy + dx²−y² − (dxz + dyz)/2 − dz² is 0.00, with z along the axis of Vzz. These counts move charge from anions to cations, so they compare only between sites with like neighbours, and to about 0.03 electron. A positive imbalance makes Vzz more positive, but uneven p orbitals, which aren't counted, often outweigh it."]}, "run_times": {"this_property": ["r²SCAN single point with electric field gradients, 2 runs (11 atoms): 16 s (432 k-points) and 30 s (960 k-points) on 16 vCPUs (AMD EPYC).", "r²SCAN single point (11 atoms, 432 k-points): 24 s on 16 vCPUs (AMD EPYC).", "Together these used 19 vCPU-minutes."]}}